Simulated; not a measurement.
{"formula": "Ba2CaRuO6", "space_group": "Fm-3m", "property": "magnetic moments under pressure", "method": {"name": "r²SCAN, from cells of slightly less and more volume with the shape and atoms relaxed, at 0 K", "program": "dft", "known_error": "In our tests of r²SCAN on three strongly magnetic metals, the net moment's fall with pressure was within 12% of the measured one in two of them, but three times too small in YFe₂, and in 29 crystals whose d ln m/d ln V was 1 or more, another meta-GGA found no magnetic order in half, and typically differed by a factor of two in the rest."}, "notes": ["The remaining notes are on the crystal's structure and ground state.", "Without a U, r²SCAN can turn an insulating oxide or halide with moments into a metal.", "r²SCAN can give a metal moments that are too large, or that the real one lacks, and can choose the wrong order."], "caution": "The crystal's structure or ground state is in some doubt; see the notes after the results.", "values": {"log_moment_slope_with_log_volume": 0.06, "hydrostatic_bulk_modulus_GPa": 122}, "structure": {"cell": {"a": 8.343}, "sites": [["Ba", "8c", 0.25, 0.25, 0.25], ["Ca", "4a", 0, 0, 0], ["Ru", "4b", 0.5, 0.5, 0.5], ["O", "24e", 0.2707, 0, 0]], "relaxed_in": "r²SCAN", "starting_structure": "a calculated one from the Open Quantum Materials Database"}, "ground_state": {"method": "r²SCAN", "program": "dft", "energy_above_hull_meV_per_atom": 0, "magnetic_order": "ferromagnetic"}, "notes_on_the_results": {"notes": ["With 2% less and more volume (steps of 0.02 in ln V), and the shape and atoms relaxed, in the same magnetic order, the pressure changes by +2.56 and −2.33 GPa, which is a bulk modulus of 122 GPa.", "The integral of the spin density's size, which is 0.21 μB per atom, changes by −0.12% when squeezed and by +0.13% when stretched, so d ln m/d ln V is 0.06. The net moment doesn't change.", "The remaining notes are on the crystal's structure and ground state.", "The crystal's relaxation began in space group I4/m with 10 atoms in the primitive cell, and ended within 0.03 Å of the higher symmetry of space group Fm-3m.", "The Ru ions lie on a symmetry axis and, by a rough count from the net moment, may have their d level partly filled. Uniform strains that split it led to no clearly lower state, but no run started from a Jahn–Teller distortion that alternates from ion to ion. So r²SCAN could have missed a gap that needs such a distortion, or an order of the orbitals or charges.", "The ground state leaves out spin–orbit coupling, which is strong on Ru, and can change or remove the moments, and with them the order and any gap."]}, "run_times": {"this_property": ["r²SCAN relaxation in a fixed cell, 5 runs (10 atoms, 576 k-points, spin-polarised): from 16 s (3 steps) to 33 s (2 steps) on 16 vCPUs, summing to 1.9 min."]}}